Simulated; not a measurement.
{"formula": "Pb2VO2F5", "space_group": "P-1", "property": "electric field gradients and quadrupole couplings", "method": {"name": "r²SCAN", "program": "dft", "known_error": "In our tests on 74 crystals, 83 quadrupole couplings of various elements lay typically 10% from the measured ones, and within 25% four times in five, though small ones can be far off."}, "notes": ["The gradients are for atoms at rest. Vzz is the tensor's principal value of largest size. A coupling is the size of eQVzz/h, for the isotope's tabulated quadrupole moment Q (Stone, IAEA, INDC(NDS)-0833, 2021). A site's number counts its element's sites in the structure's order.", "Spin–orbit coupling is left out, which can move the gradients at and beside Pb. In our tests it moved some heavy elements' by next to nothing, and Bi's in Bi₂Se₃ by over half.", "We haven't compared a gradient at Pb1 and Pb2 with measurement, so the known error doesn't cover it.", "The remaining notes are on the crystal's structure and ground state.", "In our tests on thirteen oxides of pentavalent V, the gap in r²SCAN was from 13% narrower than the measured one to 30% wider, and more often wider."], "structure": {"cell": {"a": 5.738, "b": 7.319, "c": 8.232, "alpha": 100.53, "beta": 109.45, "gamma": 109.98}, "sites": [["Pb", "2i", 0.0133, 0.241, 0.3899], ["Pb", "2i", 0.2976, 0.7892, 0.2382], ["V", "2i", 0.3907, 0.3091, 0.0929], ["O", "2i", 0.0855, 0.2336, 0.0904], ["O", "2i", 0.4697, 0.8236, 0.8021], ["F", "2i", 0.1405, 0.5981, 0.4105], ["F", "2i", 0.2678, 0.015, 0.4959], ["F", "2i", 0.2715, 0.149, 0.851], ["F", "2i", 0.2863, 0.5225, 0.9563], ["F", "2i", 0.452, 0.4489, 0.703]], "relaxed_in": "r²SCAN", "starting_structure": "a measured one from the Crystallography Open Database"}, "values": {"sites": {"Pb1": {"Vzz_1e21_V_per_m2": -8.66, "asymmetry": 0.8}, "Pb2": {"Vzz_1e21_V_per_m2": -14.4, "asymmetry": 0.79}, "V": {"Vzz_1e21_V_per_m2": -6.11, "asymmetry": 0.46, "Vzz_axis": "at 21° to its shortest bond (to O)", "isotope": "51V", "quadrupole_coupling_size_MHz": 7.68, "highest_NQR_line_MHz": 1.61}, "O1": {"Vzz_1e21_V_per_m2": 3.57, "asymmetry": 0.74, "isotope": "17O", "quadrupole_coupling_size_MHz": 2.21, "highest_NQR_line_MHz": 0.611}, "O2": {"Vzz_1e21_V_per_m2": -2.97, "asymmetry": 0.49, "isotope": "17O", "quadrupole_coupling_size_MHz": 1.84, "highest_NQR_line_MHz": 0.529}, "F1": {"Vzz_1e21_V_per_m2": -5.24, "asymmetry": 0.4}, "F2": {"Vzz_1e21_V_per_m2": 2.29, "asymmetry": 0.66}, "F3": {"Vzz_1e21_V_per_m2": 8.75, "asymmetry": 0.24}, "F4": {"Vzz_1e21_V_per_m2": 4.65, "asymmetry": 0.79}, "F5": {"Vzz_1e21_V_per_m2": 8.63, "asymmetry": 0.52}}}, "ground_state": {"method": "r²SCAN", "program": "dft", "energy_above_hull_meV_per_atom": 0, "magnetic_order": "none"}, "notes_on_the_results": {"notes": ["By Löwdin's projections, V's d orbitals hold 3.15 electrons, and dxy + dx²−y² − (dxz + dyz)/2 − dz² is −0.26, with z along the axis of Vzz. These counts move charge from anions to cations, so they compare only between sites with like neighbours, and to about 0.03 electron. A positive imbalance makes Vzz more positive, but uneven p orbitals, which aren't counted, often outweigh it."]}, "run_times": {"this_property": ["r²SCAN single point with electric field gradients (20 atoms, 168 k-points): 14 s on 16 vCPUs (AMD EPYC).", "r²SCAN single point (20 atoms, 168 k-points): 23 s on 16 vCPUs (AMD EPYC).", "Together these used 9.9 vCPU-minutes."]}}